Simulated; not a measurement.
{"material": "Ce(111) on Ti₂N(101) (anti-rutile structure)", "family": "metal films on conducting carbides and nitrides", "design": {"metal": "Ce(111)", "substrate": "Ti2N(101)"}, "interface": "Ce(111) on Ti₂N(101) (anti-rutile structure)", "metal_structure": "fcc", "model": "A clean film on a clean face, at 0 K. It is strained to a common cell with at least six of its atoms to a layer, and never to a smaller one or a multiple of that, even where the two lattices match, so it usually meets the face at many different sites. The work of adhesion is the work to part them, or twice the metal's surface energy if that is less. The contact angle follows from it by the Young–Dupré equation.", "method": "r²SCAN+rVV10 with PAW at 450 eV, in the DFT code. The learned potential PET-MAD searched for the face's reconstruction and the film's placing, and DFT relaxed the lowest that it found, with the ceramic's lower half held and the film's outer layers rigid. There is no dipole correction. Each material's crystal and surface energy, and an insulator's band edges, were calculated once beforehand, and aren't among this design's timed runs.", "check_against_measurements": {"summary": "The work of adhesion was compared with published wetting, mostly read at second hand (Samsonov 1980, Xiao 1996, Nicholas 1998, Frage 2002, and others). Nearly all is of liquid drops, whose works were divided by 0.78, the median ratio of the liquids' measured tensions to the calculated surface energies. Only six pairs on these crystals were scored, too few for a verdict. Changes between Ag, Cu, Co and Ni on TiN were 0.89 J/m² off, against 1.68 for predicting none. The one change of substrate was 2.7 J/m² off, against a single doubtful angle for Co on ZrN, so the least change is supported only for a change of metal. On TiN and TiC, Ag, Cu, Co and Sn came out 0.5 to 1.2 J/m² too high. Pairs that reacted in the laboratory or were disputed were left out, though some are allowed here, such as Co on TiC. The angle was not scored, and the height is unchecked. Those six are all on the rock salt structure. Two that were found later, Cu on Mo₂C and Ag on Ti₂SnC, were missed by 0.1 and 0.2 J/m². The second was calculated to wet fully, so its value is just twice silver's surface energy. The other structures are unchecked, as are films of Sb, Bi and compounds.", "properties": {"work of adhesion": {"bar": "missed, with an error in a change of 1.30 J/m² where at most 0.45 was allowed, on 4 independent changes where 8 were needed", "least_change_taken_as_resolved": "1.5 J/m²"}}}, "caution": "Some of these results are doubtful; see the notes after them.", "work_of_adhesion_J_per_m2": 2.87, "work_to_part_J_per_m2": 3.03, "work_to_part_before_sides_relax_J_per_m2": 3.74, "work_to_part_by_PET_MAD_J_per_m2": 2.72, "given_back_as_sides_relax_J_per_m2": {"film": 0.56, "ceramic": 0.15}, "contact_angle_degrees": 0, "metal_surface_energy_J_per_m2": 1.44, "ceramic_surface_energy_mean_of_both_faces_J_per_m2": 2.99, "first_layer_above_highest_ceramic_atom_angstrom": 1.99, "first_layer_to_nearest_ceramic_atom": {"Ce–Ti": {"least_angstrom": 2.92, "mean_angstrom": 3.06, "film_atoms": 6, "film_atoms_near_the_least": 6, "near_means_within_angstrom": 0.35}, "Ce–N": {"least_angstrom": 2.54, "mean_angstrom": 2.95, "film_atoms": 6, "film_atoms_near_the_least": 4, "near_means_within_angstrom": 0.35}}, "in_the_top_angstrom_of_a_cell_of_the_bare_face": "2 Ti and 2 N", "area_angstrom2": 56.9, "film_principal_strains": [0.0207, 0.0049], "angle_as_laid_between_film_shortest_in_plane_bond_and_face_shortest_repeat_degrees": 0.0, "k_mesh": [5, 3, 1], "crystals": ["Ti₂N is indexed in P42/mnm, with a = 4.925 Å, c = 3.019 Å, as DFT relaxed it. It started from the Crystallography Open Database's entry 1100031, which PET-MAD relaxed first."], "structure_relaxed_by_PET_MAD": {"cell_angstrom": [[-5.776, 0.0, 0.0], [0.0, -9.85, 0.0], [0.0, 0.0, 30.275]], "elements": ["Ti", "Ti", "Ti", "Ti", "N", "N", "N", "N", "Ti", "Ti", "Ti", "Ti", "Ti", "Ti", "Ti", "Ti", "N", "N", "N", "N", "Ti", "Ti", "Ti", "Ti", "Ti", "Ti", "Ti", "Ti", "N", "N", "N", "N", "Ti", "Ti", "Ti", "Ti", "Ti", "Ti", "Ti", "Ti", "N", "N", "N", "N", "Ti", "Ti", "Ti", "Ti", "Ce", "Ce", "Ce", "Ce", "Ce", "Ce", "Ce", "Ce", "Ce", "Ce", "Ce", "Ce", "Ce", "Ce", "Ce", "Ce", "Ce", "Ce", "Ce", "Ce", "Ce", "Ce", "Ce", "Ce"], "positions_angstrom": [[-4.244, -1.518, 5.503], [-4.244, -6.443, 5.503], [-1.361, -0.95, 5.5], [-1.361, -5.875, 5.5], [-0.214, -2.518, 5.941], [-0.214, -7.443, 5.941], [-3.103, -4.868, 5.941], [-3.103, -9.793, 5.941], [-1.957, -3.369, 6.743], [-1.957, -8.294, 6.743], [-4.846, -4.019, 6.745], [-4.846, -8.944, 6.745], [-0.134, -1.486, 7.863], [-0.134, -6.412, 7.863], [-3.022, -0.977, 7.863], [-3.022, -5.902, 7.863], [-1.834, -2.47, 8.602], [-1.834, -7.395, 8.602], [-4.722, -4.918, 8.602], [-4.722, -9.843, 8.602], [-3.486, -3.463, 9.362], [-3.486, -8.388, 9.362], [-0.598, -3.924, 9.362], [-0.598, -8.849, 9.362], [-1.76, -1.467, 10.407], [-1.759, -6.394, 10.428], [-4.649, -0.994, 10.407], [-4.649, -5.916, 10.428], [-3.408, -2.462, 11.164], [-3.412, -7.375, 11.192], [-0.525, -4.934, 11.193], [-0.52, 0.003, 11.163], [-5.071, -3.454, 11.935], [-5.071, -8.374, 11.946], [-2.183, -3.936, 11.948], [-2.183, -8.857, 11.937], [-3.338, -1.488, 12.979], [-3.335, -6.424, 13.048], [-0.448, -0.97, 12.982], [-0.446, -5.886, 13.052], [-4.995, -2.367, 13.782], [-5.017, -7.351, 13.826], [-2.131, -4.961, 13.827], [-2.11, -0.092, 13.786], [-0.842, -3.432, 14.382], [-0.889, -8.439, 14.402], [-3.777, -3.869, 14.4], [-3.73, -8.877, 14.378], [-10.716, -6.588, 16.254], [-7.839, -5.743, 16.251], [-10.804, -10.75, 16.047], [-7.906, -8.435, 17.23], [-10.757, -13.676, 17.216], [-7.833, -11.448, 16.013], [-6.796, -7.056, 19.457], [-9.708, -5.218, 19.477], [-6.877, -10.311, 19.365], [-9.835, -8.63, 19.427], [-6.942, -13.448, 19.415], [-9.709, -11.823, 19.331], [-8.767, -6.947, 22.108], [-5.879, -5.306, 22.108], [-8.767, -10.231, 22.108], [-5.879, -8.589, 22.108], [-8.767, -13.514, 22.108], [-5.879, -11.872, 22.108], [-10.692, -6.947, 24.775], [-7.804, -5.306, 24.775], [-10.692, -10.23, 24.775], [-7.804, -8.589, 24.775], [-10.692, -13.514, 24.775], [-7.804, -11.872, 24.775]]}, "structure_relaxed_by_DFT": {"cell_angstrom": [[-5.776, 0.0, 0.0], [0.0, -9.85, 0.0], [0.0, 0.0, 30.275]], "elements": ["Ti", "Ti", "Ti", "Ti", "N", "N", "N", "N", "Ti", "Ti", "Ti", "Ti", "Ti", "Ti", "Ti", "Ti", "N", "N", "N", "N", "Ti", "Ti", "Ti", "Ti", "Ti", "Ti", "Ti", "Ti", "N", "N", "N", "N", "Ti", "Ti", "Ti", "Ti", "Ti", "Ti", "Ti", "Ti", "N", "N", "N", "N", "Ti", "Ti", "Ti", "Ti", "Ce", "Ce", "Ce", "Ce", "Ce", "Ce", "Ce", "Ce", "Ce", "Ce", "Ce", "Ce", "Ce", "Ce", "Ce", "Ce", "Ce", "Ce", "Ce", "Ce", "Ce", "Ce", "Ce", "Ce"], "positions_angstrom": [[-4.244, -1.518, 5.503], [-4.244, -6.443, 5.503], [-1.361, -0.95, 5.5], [-1.361, -5.875, 5.5], [-0.214, -2.518, 5.941], [-0.214, -7.443, 5.941], [-3.103, -4.868, 5.941], [-3.103, -9.793, 5.941], [-1.957, -3.369, 6.743], [-1.957, -8.294, 6.743], [-4.846, -4.019, 6.745], [-4.846, -8.944, 6.745], [-0.134, -1.486, 7.863], [-0.134, -6.412, 7.863], [-3.022, -0.977, 7.863], [-3.022, -5.902, 7.863], [-1.834, -2.47, 8.602], [-1.834, -7.395, 8.602], [-4.722, -4.918, 8.602], [-4.722, -9.843, 8.602], [-3.486, -3.463, 9.362], [-3.486, -8.388, 9.362], [-0.598, -3.924, 9.362], [-0.598, -8.849, 9.362], [-1.772, -1.465, 10.41], [-1.766, -6.393, 10.42], [-4.659, -0.995, 10.412], [-4.654, -5.92, 10.422], [-3.42, -2.454, 11.17], [-3.421, -7.378, 11.184], [-0.534, -4.936, 11.181], [-0.534, -0.004, 11.17], [-5.077, -3.458, 11.911], [-5.069, -8.389, 11.94], [-2.182, -3.925, 11.934], [-2.189, -8.853, 11.918], [-3.372, -1.46, 12.996], [-3.339, -6.417, 13.029], [-0.481, -0.996, 12.992], [-0.451, -5.899, 13.027], [-5.019, -2.421, 13.745], [-5.003, -7.365, 13.791], [-2.126, -4.945, 13.781], [-2.139, -0.037, 13.751], [-0.839, -3.489, 14.412], [-0.878, -8.428, 14.374], [-3.769, -3.884, 14.366], [-3.726, -8.815, 14.45], [-10.858, -6.303, 16.122], [-7.773, -5.96, 16.106], [-10.865, -11.055, 16.057], [-7.648, -8.539, 17.17], [-10.438, -13.599, 17.14], [-7.823, -11.102, 16.061], [-6.674, -6.934, 19.486], [-9.489, -5.426, 19.394], [-6.702, -10.342, 19.45], [-9.788, -8.609, 18.828], [-6.81, -13.538, 18.9], [-9.516, -11.821, 19.37], [-8.173, -6.974, 21.94], [-5.285, -5.333, 21.94], [-8.173, -10.258, 21.94], [-5.285, -8.616, 21.94], [-8.173, -13.541, 21.94], [-5.285, -11.899, 21.94], [-10.099, -6.974, 24.607], [-7.21, -5.333, 24.607], [-10.099, -10.258, 24.607], [-7.21, -8.616, 24.607], [-10.099, -13.541, 24.607], [-7.21, -11.899, 24.607]]}, "work_of_adhesion_is_capped": "The calculated work to part is larger than the metal's own work of cohesion, so the work of adhesion is the latter. The work to part is the interface's, and a margin of under about 0.1 J/m² doesn't settle which would break first.", "notes_on_the_results": {"warnings": ["The first layer's atoms have moved sideways against one another by 0.6 Å in rms, so that layer has turned or rearranged under the rest of the film, and the results are for that structure. In PET-MAD this placing takes 2.72 J/m² to part, against a median of 2.72 for all 16."]}, "run_times": ["search of a film's placings with PET-MAD (72 atoms): 66 s on 16 vCPUs (AMD EPYC).", "r²SCAN+rVV10 relaxation of a slab, 7 runs (24 to 72 atoms): 444 to 9,137 s each on 16 vCPUs (AMD EPYC, Intel Xeon).", "r²SCAN+rVV10 relaxation of a slab, 2 runs (48 atoms): 48 to 129 s each on 16 vCPUs (AMD EPYC)."]}